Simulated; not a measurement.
{"formula": "Ba3AuAl4", "space_group": "Pmmn", "property": "Bader charges", "method": {"name": "r²SCAN, with Bader's analysis of the density", "program": "our DFT code", "known_error": "In our tests on over 100 crystals, our DFT code's and VASP's mean charges of an element differed by 0.01 e in the median, and by about 0.3 e at most, in perchlorates, where our DFT code's match a calculation with all the electrons."}, "notes": ["Sites are numbered by element in the order of the structure's list, and are given only where an element's atoms differ by 0.05 e or more.", "A Bader charge is not an oxidation state: in a salt it's usually smaller, and in an alloy it also counts how the atoms share the space.", "Our own script averages the atoms' charges, and gives any maximum of the density on a bond between two like atoms of a non-metal or metalloid to those atoms.", "Electrons between the atoms, as in an electride, count as an atom's unless the density has a maximum there.", "The values leave out spin–orbit coupling."], "values": {"mean_charges_e": {"Ba": 1.17, "Au": -2.23, "Al": -0.32}, "charges_of_unlike_sites_e": {"Al1": -0.44, "Al2": -0.21}, "mean_basin_volumes_Å3": {"Ba": 31.8, "Au": 36.5, "Al": 30.8}}, "structure": {"origin_choice": 2, "cell": {"a": 6.194, "b": 12.891, "c": 6.384}, "sites": [["Ba", "2a", 0.25, 0.25, 0.0195], ["Ba", "4e", 0.25, 0.5058, 0.6892], ["Au", "2b", 0.25, 0.75, 0.8233], ["Al", "4e", 0.25, 0.6433, 0.1879], ["Al", "4f", 0.5145, 0.25, 0.5254]], "relaxed_in": "r²SCAN", "starting_structure": "a calculated one from the Alexandria database"}, "ground_state": {"method": "r²SCAN", "program": "our DFT code", "energy_above_hull_meV_per_atom": 65, "magnetic_order": "none"}, "run_times": {"this_property": ["Our DFT code, r²SCAN single point with Bader charges (16 atoms, 180 k-points): 11 s on 16 vCPUs (AMD EPYC)."]}}